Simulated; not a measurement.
{"formula": "V3Rh", "space_group": "Pm-3n", "property": "lattice thermal conductivity", "of": {"temperature_K": 300}, "method": {"name": "the phonons' Boltzmann equation with three-phonon, four-phonon and isotope scattering but none by electrons, and wave-like tunnelling between branches, on forces from r²SCAN", "program": "The DFT code, phono3py 4.13 and FourPhonon 1.3, with our own scripts for the force constants", "known_error": "In our test on six metals, against the lattice's part in published calculations that have the electrons' scattering, three came within 15% and three were about 2 to 4 times too high, and four carbides and nitrides that we checked for their high values were 4 to 9 times too high."}, "notes": ["The conductivity is a mean over directions, for the perfect lattice as it is at 0 K, whether or not that survives to this temperature.", "The force constants were fitted to the forces in 62 randomly displaced supercells, without the long-range forces of Born charges, which need a gap.", "In r²SCAN the crystal has no gap, or one of under 0.1 eV. Heat that electrons carry, which is most of a good metal's, is left out, and so is their scattering of phonons. In our test, InAs, InSb and black phosphorus, whose calculated gaps are under 0.1 eV, came within 13% of their measured conductivities. Cu, TiC and θ-TaN came within 15% of the lattice's part in published calculations that have that scattering, but W was 4 times as high. Al was about 2 to 3.5 times as high as published even without it.", "The strongest bonds set the cubic forces' share, which says little of a loosely held atom.", "The carriers' medians are weighted by the heat that each mode carries, and that of the free path needn't be the product of the other two. These medians follow whichever modes still carry the heat, so more scattering can raise them.", "Branches are counted from the lowest at each wavevector.", "The phonons' mesh has 1,331 wavevectors, and a listed mode's share of the heat is that of all its equivalent wavevectors together. The modes nearest Γ also stand for the longer waves that the mesh misses, so their shares, and those of the lowest frequencies, depend on the mesh.", "Tunnelling between branches is in the conductivity, and is left out of the shares of the heat and of the medians. Tunnelling isn't calculated again for any figure in grains, with one isotope or without four-phonon scattering.", "The grains' walls are taken to scatter every phonon.", "The heat capacity and the diffusivity too are the vibrations' alone.", "The supercells' electrons are smeared by 0.2 eV, which weakens any anomaly that comes from the Fermi surface.", "Wavevectors q are in the reciprocal axes of the conventional cell."], "caution": "Some of these results are doubtful; see the notes after them.", "structure": {"cell": {"a": 4.747}, "sites": [["V", "6c", 0.25, 0, 0.5], ["Rh", "2a", 0, 0, 0]], "relaxed_in": "r²SCAN", "starting_structure": "a measured one from the Crystallography Open Database"}, "values": {"conductivity_W_per_m_K": 60, "isotopically_pure_conductivity_W_per_m_K": 60, "conductivity_in_100_nm_grains_W_per_m_K": 32, "lattice_thermal_diffusivity_mm2_per_s": 21, "isochoric_heat_capacity_MJ_per_m3_K": 2.82, "heat_carriers": {"median_free_path_nm": 62, "median_speed_km_per_s": 2.5, "median_lifetime_ps": 29, "percent_of_heat_capacity_that_carries_half_the_heat": 8.7}, "frequency_below_which_heat_is_carried_cm-1": {"50%": 139, "90%": 246}, "percent_of_heat_by_frequency_cm-1": {"0 to 50": 14, "50 to 100": 17, "100 to 150": 24, "150 to 200": 15, "200 to 250": 21, "250 to 300": 8, "over 300": 1}, "percent_of_heat_by_branch": {"1": 20, "2": 15, "3": 17, "4": 5, "5": 2, "6": 2, "7 to 24": 40}, "modes_that_carry_the_most_heat": [{"branch": 3, "at": "q = (1/11, 1/11, 0)", "equivalent_wavevectors": 12, "frequency_cm-1": 61, "speed_km_per_s": 6.6, "lifetime_ps": 64, "percent_of_heat": 2.6}, {"branch": 3, "at": "q = (1/11, 0, 0)", "equivalent_wavevectors": 6, "frequency_cm-1": 46, "speed_km_per_s": 7.2, "lifetime_ps": 93, "percent_of_heat": 2.6}, {"branch": 1, "at": "q = (1/11, 0, 0)", "equivalent_wavevectors": 6, "frequency_cm-1": 22, "speed_km_per_s": 3.4, "lifetime_ps": 380, "percent_of_heat": 2.4}, {"branch": 2, "at": "q = (1/11, 0, 0)", "equivalent_wavevectors": 6, "frequency_cm-1": 22, "speed_km_per_s": 3.4, "lifetime_ps": 380, "percent_of_heat": 2.4}, {"branch": 1, "at": "q = (1/11, 1/11, 0)", "equivalent_wavevectors": 12, "frequency_cm-1": 30, "speed_km_per_s": 3.3, "lifetime_ps": 190, "percent_of_heat": 2.0}, {"branch": 3, "at": "q = (2/11, 1/11, 1/11)", "equivalent_wavevectors": 24, "frequency_cm-1": 103, "speed_km_per_s": 6.0, "lifetime_ps": 33, "percent_of_heat": 1.7}, {"branch": 3, "at": "q = (2/11, 1/11, 0)", "equivalent_wavevectors": 24, "frequency_cm-1": 97, "speed_km_per_s": 6.4, "lifetime_ps": 28, "percent_of_heat": 1.6}, {"branch": 1, "at": "q = (2/11, 1/11, 0)", "equivalent_wavevectors": 24, "frequency_cm-1": 48, "speed_km_per_s": 3.3, "lifetime_ps": 90, "percent_of_heat": 1.4}], "heat_capacity_weighted_anharmonic_linewidth_percent_of_frequency": 0.15, "cubic_forces_at_classical_thermal_displacements_percent_of_harmonic": 10, "four_phonon_percent_of_heat_carrying_phonons_scattering": 9, "tunnelling_percent_of_conductivity": 1}, "ground_state": {"method": "r²SCAN", "program": "dft", "energy_above_hull_meV_per_atom": 0, "magnetic_order": "none"}, "notes_on_the_results": {"notes": ["Its phonons live so long that scattering by electrons, which is left out, may well dominate. So the conductivity may be several times too high, and fall too fast with temperature.", "The conductivity would be 13% higher without four-phonon scattering, and 5% lower in the relaxation-time approximation.", "Our own correction for the longest sound waves, which phono3py's mesh samples poorly, gives 6% of the conductivity.", "A separate calculation of its harmonic spectrum, by frozen waves, found no imaginary mode at its own wavevectors."]}, "run_times": {"this_property": ["Drawing of randomly displaced supercells: 1 s on 4 vCPUs (Intel Xeon).", "r²SCAN single point, 66 runs: from 12 s (24 atoms, 48 k-points) to 3.2 min (40 atoms, 128 k-points) on 16 vCPUs, summing to 45 min.", "phono3py and FourPhonon, phonon Boltzmann transport with three-phonon scattering and randomly sampled four-phonon processes, after a fit of force constants to given forces (8 atoms, 1,331 three-phonon q-points): 62 s on 16 vCPUs (AMD EPYC).", "Together these used 12 vCPU-hours."]}}